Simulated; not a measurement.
{"formula": "Ba2SmBiO6", "space_group": "R-3", "property": "refractive index and optical absorption", "method": {"name": "r²SCAN by independent particles, moved to HSE06's gap, without excitons, local fields, phonons or spin–orbit coupling", "program": "our DFT code", "known_error": "We have no test with 4f electrons held in the core, and in our tests on 54 other crystals with direct gaps over 1.2 eV, it missed the refractive index measured below the gap by 3% on average."}, "notes": ["If p, d or f levels of Bi form a band edge, spin–orbit coupling mixes them, which can brighten a weak or forbidden transition, though not one that parity forbids. The 4f electrons of Sm are held in the core, so every transition from or to them is missing, and the real crystal can absorb light below these onsets.", "The onsets share the error of HSE06's gap. In our tests on six semiconductors with 4f electrons in the core, HSE06's gap was narrower than the measured one, mostly an edge of absorption, by 0.35 eV on average and by up to 0.6.", "Coordinates of k are in the reciprocal axes of the conventional cell.", "The remaining notes are on the crystal's structure and ground state.", "Sm is calculated as trivalent, with its 4f electrons held in the core, so their moment and levels are left out. Its PAW file is pslibrary's, regenerated with an added f projector that was set by agreement with VASP.", "Sm's empty 4f level may really lie below the conduction band, and narrow the gap.", "The gap in r²SCAN is usually too narrow, unless a real 4f level lies inside it.", "The ground state's values with spin–orbit coupling are our DFT code's without it, plus the changes that VASP finds in r²SCAN, since our DFT code can't add it with our PAW files that hold 4f electrons in the core."], "structure": {"cell": {"a": 6.165, "c": 14.939}, "sites": [["Ba", "6c", 0, 0, 0.2513], ["Sm", "3a", 0, 0, 0], ["Bi", "3b", 0, 0, 0.5], ["O", "18f", 0.0164, 0.4541, 0.2473]], "relaxed_in": "r²SCAN", "starting_structure": "a calculated one from the Alexandria database"}, "values": {"refractive_index_at_long_wavelengths": 2.03, "electronic_permittivity": 4.13, "refractive_index_at_589_nm": 2.09, "refractive_index_at_589_nm_by_polarisation": {"across c": 2.1, "along c": 2.07}, "birefringence_at_long_wavelengths": 0.023, "birefringence_at_589_nm": 0.024, "abbe_number": 25, "onset_of_direct_absorption_at_1_per_μm_eV": 4.16, "onset_above_band_gap_eV": 0.45, "onset_of_direct_absorption_at_10_per_μm_eV": 4.42, "direct_absorption_at_589_nm_per_μm": 0, "efficiency_of_an_ideal_solar_cell_0.5_μm_thick_by_direct_absorption_percent": 0.1}, "ground_state": {"method": "r²SCAN", "program": "our DFT code", "energy_above_hull_meV_per_atom": 0, "magnetic_order_without_4f_moments": "none"}, "notes_on_the_results": {"notes": ["Every transition is moved up by 1.03 eV, which makes the least direct gap 3.76 eV, as in HSE06. The band gap in HSE06 is 3.71 eV, and without phonons nothing is absorbed between the two.", "The transition across r²SCAN's least direct gap, at the zone-boundary point k = (0, 0.5, 1), is forbidden or nearly so: its Kane energy 2|p|²/m is under 0.01 eV. The first transition at that point whose mean Kane energy is 1 eV or more lies 0.78 eV higher.", "Direct absorption that is under 1 per μm, but can still matter in a thick piece, begins at the least direct gap of 3.76 eV.", "Up to 11 eV, the mean ε₂, smoothed by 0.1 eV, has peaks of 4.9 at 4.9 eV and 6.7 at 7.7 eV."]}, "run_times": {"this_property": ["Our DFT code, HSE06 single point with band energies (10 atoms, 4×4×4 k-mesh, bands at 2 k-points): 54 s on 16 vCPUs (Intel Xeon).", "Our DFT code, r²SCAN single point with independent-particle optics (10 atoms, 5×5×5 k-mesh, 90 bands, k·p interpolation between the k-points): 29 s on 4 vCPUs (Intel Xeon).", "Our DFT code, r²SCAN single point with independent-particle optics (10 atoms, 5×5×5 k-mesh, 1 k-point for the optics, 33 empty bands): 12 s on 4 vCPUs (Intel Xeon).", "Together these used 17 vCPU-minutes."]}}